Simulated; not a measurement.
{"formula": "K2PbHgI4", "space_group": "C2/m", "property": "orbital make-up of the electronic states", "method": {"name": "r²SCAN+rVV10, with Löwdin's projections of the states", "program": "our DFT code", "known_error": "In our tests on 61 crystals, our DFT code and VASP agreed within 0.05 eV on a centre and 1 point on a share nine times in ten, but another choice of orbitals often changes a share by 10 to 60% of itself, and typically moves a centre by 0.1 eV, or by 0.3 for an early metal's d and 0.7 for a metal's p."}, "notes": ["Our DFT code projects the states on free atoms' orbitals, made orthogonal by Löwdin's method, and our own script averages over energy, so counts and shares are approximate.", "A shell's centre is the mean energy of the middle 80% of its filled states, over all its element's atoms, and its marks are the means around their 10% and 90% points. Its count includes its share of the bonds, so a formally empty shell has one too.", "Energies are from the valence-band top, and states are counted down to −17 eV. A shell may have gaps between its marks, so its centre is a mean and needn't be a level. Weight in a distant band can pull a mark far out, and the centre too.", "The shares of the highest filled and the lowest empty state are means over any states that are degenerate with them. Those within 0.3 eV can differ, since a flatter band nearby can outweigh that state.", "The rest of the states lies in shells that aren't named, such as most elements' outer s, or in no orbital, as between the atoms. Most metals' empty p shells aren't projected on, so their neighbours' counts and shares take in part of that weight.", "These states are calculated without spin–orbit coupling, which would split Hg 5d, I 5p and Pb 6p.", "The remaining notes are on the crystal's structure and ground state.", "Without spin–orbit coupling, the gap in r²SCAN+rVV10 of a halide of Tl or Pb is typically about 10% too narrow.", "With spin–orbit coupling a gap in r²SCAN+rVV10 is usually too narrow, so it needn't be nearer the real one than the gap without."], "structure": {"cell": {"a": 14.682, "b": 4.784, "c": 9.734, "beta": 109.24}, "sites": [["K", "4i", 0.1968, 0, 0.7063], ["Pb", "2a", 0, 0, 0], ["Hg", "2d", 0, 0.5, 0.5], ["I", "4i", 0.1415, 0, 0.3281], ["I", "4i", 0.3735, 0, 0.0749]], "relaxed_in": "r²SCAN+rVV10", "starting_structure": "a calculated one from the Alexandria database"}, "values": {"filled_shells": {"K 3p": {"electrons_per_atom": 6.0, "centre_eV": -13.01, "lower_mark_eV": -13.1, "upper_mark_eV": -13.0}, "Pb 6s": {"electrons_per_atom": 2.0, "centre_eV": -6.86, "lower_mark_eV": -8.6, "upper_mark_eV": -1.5}, "Pb 6p": {"electrons_per_atom": 1.6, "centre_eV": null, "lower_mark_eV": null, "upper_mark_eV": -1.6}, "Hg 5d": {"electrons_per_atom": 10.0, "centre_eV": -4.67, "lower_mark_eV": -4.7, "upper_mark_eV": -4.6}, "I 5p": {"electrons_per_atom": 5.5, "centre_eV": -1.29, "lower_mark_eV": -2.6, "upper_mark_eV": -0.4}}, "shares_within_0.3_eV_of_the_valence_band_top_percent": {"I 5p": 69, "Pb 6s": 4, "the rest": 26}, "shares_within_0.3_eV_of_the_conduction_band_bottom_percent": {"Pb 6p": 69, "I 5p": 12, "the rest": 19}, "shares_of_the_highest_filled_state_percent": {"I 5p": 60, "Pb 6p": 1, "the rest": 39}, "shares_of_the_lowest_empty_state_percent": {"Pb 6p": 71, "I 5p": 10, "the rest": 20}}, "ground_state": {"method": "r²SCAN+rVV10", "program": "our DFT code", "energy_above_hull_meV_per_atom": 64, "magnetic_order": "none"}, "notes_on_the_results": {"notes": ["Part of Pb 6p lies far down, among the s bands, which pull its lower mark down to −11.1 eV, and can pull its centre too, which comes out at −3.16 eV, so neither is given as a value.", "The highest energy at which K 3p holds most of the states is −12.96 eV, and the next band begins 0.80 eV above that."]}, "run_times": {"this_property": ["Our DFT code, r²SCAN+rVV10 single point with density of states (8 atoms, 108 k-points, 864-point k-mesh for the density of states): 2.2 min on 16 vCPUs (Intel Xeon)."]}}